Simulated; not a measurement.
{"formula": "Na3Tl3CrBr8", "space_group": "C2/m", "property": "orbital make-up of the electronic states", "method": {"name": "r²SCAN+U+rVV10 (U = 1 eV on Cr), with Löwdin's projections of the states", "program": "our DFT code", "known_error": "In our tests on eleven compounds of Cr to Ni, VASP's U, which acts on other orbitals than our DFT code's, gave the d states 1 to 9 points more of the valence edge, in one made the lowest empty state another band's, and moved the d states' centre up by up to 0.4 eV and the anion's p down by up to 0.6 in the five where those were compared, while another choice of orbitals often changes a share by 10 to 60% of itself."}, "notes": ["Our DFT code projects the states on free atoms' orbitals, made orthogonal by Löwdin's method, and our own script averages over energy, so counts and shares are approximate.", "A shell's centre is the mean energy of the middle 80% of its filled states, over all its element's atoms, and its marks are the means around their 10% and 90% points. Its count includes its share of the bonds, so a formally empty shell has one too.", "Energies are from the valence-band top, and states are counted down to −17 eV. A shell may have gaps between its marks, so its centre is a mean and needn't be a level. Weight in a distant band can pull a mark far out, and the centre too.", "The U lowers the filled states of the shell that it acts on and raises the empty ones, so these figures depend on its size.", "The shares of the highest filled and the lowest empty state are means over any states that are degenerate with them. Those within 0.3 eV can differ, since a flatter band nearby can outweigh that state.", "The rest of the states lies in shells that aren't named, such as most elements' outer s, or in no orbital, as between the atoms. Most metals' empty p shells aren't projected on, so their neighbours' counts and shares take in part of that weight.", "These states are calculated without spin–orbit coupling, which would split Br 4p and Tl 6p.", "The remaining notes are on the crystal's structure and ground state.", "In our tests on five chlorides and bromides, the gap in r²SCAN with a U was up to 1.5 eV too narrow.", "r²SCAN+U+rVV10 can choose the wrong magnetic order, or give one to a crystal that really has none.", "With a U, an order of the d orbitals can distort a crystal far more than it really does."], "caution": "The crystal's structure or ground state is in some doubt; see the notes after the results.", "structure": {"cell": {"a": 14.684, "b": 8.366, "c": 9.099, "beta": 122.65}, "sites": [["Na", "2a", 0, 0, 0], ["Na", "4e", 0.25, 0.25, 0], ["Tl", "2d", 0, 0.5, 0.5], ["Tl", "4f", 0.25, 0.25, 0.5], ["Cr", "2b", 0, 0.5, 0], ["Br", "4i", 0.2375, 0, 0.2132], ["Br", "4i", 0.2559, 0, 0.7799], ["Br", "8j", 0.0101, 0.2789, 0.8092]], "relaxed_in": "r²SCAN+U+rVV10 (U = 1 eV on Cr)", "starting_structure": "a calculated one from the Alexandria database"}, "values": {"filled_shells": {"Tl 6s": {"electrons_per_atom": 1.9, "centre_eV": -4.54, "lower_mark_eV": -5.9, "upper_mark_eV": -1.3}, "Tl 6p": {"electrons_per_atom": 0.8, "centre_eV": null, "lower_mark_eV": null, "upper_mark_eV": -2.3}, "Cr 3d": {"electrons_per_atom": 4.6, "centre_eV": -1.86, "lower_mark_eV": -3.8, "upper_mark_eV": -0.3}, "Br 4p": {"electrons_per_atom": 5.5, "centre_eV": -2.77, "lower_mark_eV": -4.2, "upper_mark_eV": -1.7}}, "shares_within_0.3_eV_of_the_valence_band_top_percent": {"Cr 3d": 61, "Br 4p": 34, "Tl 6p": 1, "the rest": 3}, "shares_within_0.3_eV_of_the_conduction_band_bottom_percent": {"Cr 3d": 67, "Br 4p": 24, "Tl 6p": 4, "the rest": 5}, "shares_of_the_highest_filled_state_percent": {"Cr 3d": 59, "Br 4p": 38, "the rest": 3}, "shares_of_the_lowest_empty_state_percent": {"Cr 3d": 66, "Br 4p": 20, "Tl 6p": 8, "the rest": 6}, "other_spins_edge_below_the_valence_band_top_eV": 0.85, "other_spins_edge_above_the_conduction_band_bottom_eV": 0.87, "top_and_bottom_have_opposite_spins": false}, "ground_state": {"method": "r²SCAN+U+rVV10", "program": "our DFT code", "energy_above_hull_meV_per_atom": 45, "magnetic_order": "ferromagnetic", "kind_of_order_is_decided_in_this_method": false}, "notes_on_the_results": {"notes": ["Part of Tl 6p lies far down, among the s bands, which pull its lower mark down to −15.0 eV, and can pull its centre too, which comes out at −5.11 eV, so neither is given as a value.", "The remaining notes are on the crystal's structure and ground state.", "The crystal's relaxation began in space group R-3m with 15 atoms in the primitive cell, and didn't keep that symmetry.", "The magnetic order is undecided, since the lowest states are too close to rank with confidence. The spins lie 8.4 Å or more apart and hardly couple, so they would be paramagnetic at all but the lowest temperatures.", "The gap depends on the order: in r²SCAN+U+rVV10 and on the same k-points, another state, with opposed spins and no net moment, has a gap that is 0.09 eV wider.", "The electrons with a U may settle in several states, and this is the lowest that a search found in this cell."]}, "run_times": {"this_property": ["Our DFT code, r²SCAN+U+rVV10 single point with density of states (15 atoms, 4×4×4 k-mesh, 8×8×8 k-mesh for the density of states, spin-polarised): 1.9 min on 16 vCPUs (Intel Xeon)."]}}